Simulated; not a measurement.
{"pair": "Fe–Hf", "atomic_numbers": [26, 72], "series": ["Short-range repulsion between Fe and another atom", "Short-range repulsion between Hf and another atom"], "about": "The energy of two neutral atoms as they're pushed together, over that of the separate atoms in the same method. It sets how an ion scatters and slows in plasma etching, sputtering and implantation. Each value is that of the lowest electronic state found with the nuclei at rest. A real collision can be too fast to stay in that state, and can eject electrons, and in a solid the neighbours change the last few eV.", "method": "All-electron calculations in PySCF, spin-unrestricted, with scalar relativity (spin-free X2C), Gaussian nuclei, density fitting and no spin–orbit coupling. The basis is Dyall's uncontracted all-electron triple-zeta one, to which we added even-tempered diffuse functions, and d and f functions in its gaps. It has no counterpoise correction. Of the functionals, r²SCAN is the main one, and only ωB97M-V has a term for dispersion.", "search": "At each distance r²SCAN searched the spins and the numbers of filled σ, π, δ and φ orbitals, in the like double-zeta basis, with real orbitals and the symmetry C2v. It moved one electron at a time, tried the neighbouring distances' configurations and orbitals, and tried opposite spins on the two atoms. The other methods ranked up to twelve of its configurations within 2 eV of its lowest, in that basis. Its own lowest few and each of theirs were then run in the triple-zeta basis, where each method gives its lowest. They all start from r²SCAN's orbitals, so they can miss a state that it puts higher or lacks, as where Hartree–Fock would part the two spins further, or slide into another of the same symmetry. No solution's stability was tested, so one may be a saddle point, and too high. For each free atom, up to eight within 2 eV were run in every method. A d-block atom was also run from every high-spin filling of its s and d orbitals, and of their hybrids. Under about 100 eV, Hartree–Fock then made a like search of its own for the pair, and gives the lower of its two results. MP2 and CCSD(T) weren't run on that search's states.", "correlated_methods": "CCSD(T) is unrestricted MP2 in the triple-zeta basis, plus the difference between CCSD(T) and MP2 in the double-zeta one, without its highest empty orbitals. For the pair it's the lowest over the configurations that are lowest in r²SCAN, ωB97M-V or MP2. A run with an amplitude over 0.6 has broken down, and isn't counted, for the pair or for an atom. CCSD(T) also needs the same Hartree–Fock determinant in both bases. So under 100 eV it isn't given where a jump in the difference between their MP2 correlation energies suggests otherwise, as at about 0.2% of points. MP2 and CCSD(T) correlate the outer 32 of the 98 electrons, and are given only at distances where a gap still lies between those and the rest. In MP2 tests of four heavy pairs that freeze shallow shells, that raised the repulsion by up to 4% at 20 to 110 eV, and by up to 16% at a few eV.", "formulas": "ZBL, Kr–C and Molière aren't calculations of this pair. They're the general screened Coulomb formulas that simulators of sputtering and implantation use, with the last two on Firsov's screening length, as in SDTrimSP's manual (Mutzke et al., report IPP 2019-02).", "numerical_checks": "A sample of 89 pairs was searched again, about twice as widely. Atoms with open d shells are the hardest to search, and there is one such atom in 39 of those pairs, and two in 14. Of the sample's 1845 distances, the second search was over 0.05 eV lower at 5 (at worst by 0.08 eV, for Mg–La at 2.2 Å, or 4% of its energy of 2.11 eV), and the first at 4 (at worst by 0.12 eV, for Br–Zr at 2 Å, or 7.1% of its energy of -1.67 eV). At 24 test geometries of 12 pairs, a much finer grid, exact integrals on the same density, and dropping fewer nearly dependent functions each moved r²SCAN's repulsion by at most 0.004 eV, and at most 0.7%.", "lab_check": "This sort of pair hasn't been checked against measurements, which we have only for pairs of noble gases. Pairs of noble gases missed our check against 26 curves of 14 pairs, which were fitted to the scattering of fast beams between 1954 and 1974, and mostly come from one review (Leonas, Sov. Phys. Usp. 15, 266 (1973)). At the middles of those curves, from 0.4 to 78 eV, r²SCAN's closest approach is off by a mean 5.4% (the mark was 5%, the signed mean is +3.7% and the worst 13%), CCSD(T)'s by 5.4% and the ZBL formula's by 9.7%. In its changes between pairs, of a mean 0.61 Å, r²SCAN is off by 21% (the mark was a third), with the right sign in 219 of the 222 over 0.1 Å.", "doubts": ["All the methods lack spin–orbit coupling, which is strong in Hf. In rough tests of six pairs with W, Pt, Pb or Bi (smeared r²SCAN without spin, in the double-zeta basis), it raised the repulsion by 8 to 48% at 2 to 5 eV, and moved it by up to 5% near 35 eV, and by at most 0.6% over 200 eV. So the last few eV are probably too low, and the free atom's spin needn't be the real one's.", "Some of these results are doubtful; see the notes after them."], "free_atoms_in_r²SCAN": {"Fe": {"spin": 4, "highest_filled_level_eV": -4.53}, "Hf": {"spin": 2, "highest_filled_level_eV": -3.78}}, "energies_eV": [{"distance_Å": 0.3, "r²SCAN": 10259.2, "LDA": 10240.4, "PBE0": 10254.1, "ωB97M-V": 10259.0, "Hartree–Fock": 10257.8, "MP2": 10262.1, "CCSD(T)": 10261.2, "ZBL": 11228.1, "Kr–C": 10432.8, "Molière": 11157.1}, {"distance_Å": 0.35, "r²SCAN": 6801.6, "LDA": 6786.4, "PBE0": 6798.1, "ωB97M-V": 6802.7, "Hartree–Fock": 6802.0, "MP2": 6806.9, "CCSD(T)": 6806.3, "ZBL": 7507.4, "Kr–C": 6947.5, "Molière": 7782.5}, {"distance_Å": 0.4, "r²SCAN": 4591.4, "LDA": 4579.6, "PBE0": 4589.2, "ωB97M-V": 4592.7, "Hartree–Fock": 4592.2, "MP2": 4595.2, "CCSD(T)": 4595.1, "ZBL": 5196.3, "Kr–C": 4778.8, "Molière": 5595.9}, {"distance_Å": 0.45, "r²SCAN": 3180.4, "LDA": 3170.4, "PBE0": 3178.8, "ωB97M-V": 3181.5, "Hartree–Fock": 3181.7, "ZBL": 3697.4, "Kr–C": 3374.2, "Molière": 4111.4}, {"distance_Å": 0.5, "r²SCAN": 2264.7, "LDA": 2256.1, "PBE0": 2263.6, "ωB97M-V": 2266.1, "Hartree–Fock": 2267.2, "ZBL": 2690.6, "Kr–C": 2434.7, "Molière": 3069.0}, {"distance_Å": 0.6, "r²SCAN": 1213.0, "LDA": 1206.4, "PBE0": 1212.9, "ωB97M-V": 1215.0, "Hartree–Fock": 1218.0, "ZBL": 1501.5, "Kr–C": 1335.2, "Molière": 1768.4}, {"distance_Å": 0.7, "r²SCAN": 661.7, "LDA": 656.3, "PBE0": 662.2, "ωB97M-V": 664.0, "Hartree–Fock": 669.1, "ZBL": 883.1, "Kr–C": 772.1, "Molière": 1051.2}, {"distance_Å": 0.8, "r²SCAN": 363.5, "LDA": 358.9, "PBE0": 364.1, "ωB97M-V": 365.3, "Hartree–Fock": 370.8, "MP2": 361.2, "CCSD(T)": 364.3, "ZBL": 540.1, "Kr–C": 464.1, "Molière": 638.5}, {"distance_Å": 0.9, "r²SCAN": 204.5, "LDA": 200.6, "PBE0": 205.3, "ωB97M-V": 206.3, "Hartree–Fock": 212.4, "MP2": 201.7, "CCSD(T)": 205.1, "ZBL": 340.6, "Kr–C": 286.9, "Molière": 394.1}, {"distance_Å": 1.0, "r²SCAN": 117.3, "LDA": 113.6, "PBE0": 118.2, "ωB97M-V": 119.1, "Hartree–Fock": 125.9, "MP2": 114.1, "CCSD(T)": 117.9, "ZBL": 220.4, "Kr–C": 181.2, "Molière": 246.3}, {"distance_Å": 1.1, "r²SCAN": 67.2, "LDA": 63.62, "PBE0": 68.19, "ωB97M-V": 69.0, "Hartree–Fock": 76.57, "MP2": 63.45, "CCSD(T)": 67.91, "ZBL": 145.8, "Kr–C": 116.2, "Molière": 155.5}, {"distance_Å": 1.2, "r²SCAN": 37.43, "LDA": 33.89, "PBE0": 38.52, "ωB97M-V": 39.31, "Hartree–Fock": 47.56, "MP2": 32.99, "CCSD(T)": 38.23, "ZBL": 98.35, "Kr–C": 75.44, "Molière": 99.0}, {"distance_Å": 1.3, "r²SCAN": 19.62, "LDA": 16.12, "PBE0": 20.82, "ωB97M-V": 21.62, "Hartree–Fock": 30.46, "MP2": 14.42, "CCSD(T)": 20.5, "ZBL": 67.56, "Kr–C": 49.45, "Molière": 63.47}, {"distance_Å": 1.4, "r²SCAN": 9.146, "LDA": 5.696, "PBE0": 10.47, "ωB97M-V": 11.26, "Hartree–Fock": 20.39, "MP2": 4.734, "CCSD(T)": 10.03, "ZBL": 47.17, "Kr–C": 32.65, "Molière": 40.93}, {"distance_Å": 1.5, "r²SCAN": 3.199, "LDA": -0.204, "PBE0": 4.626, "ωB97M-V": 5.425, "Hartree–Fock": 14.21, "MP2": -3.032, "CCSD(T)": 4.309, "ZBL": 33.44, "Kr–C": 21.7, "Molière": 26.53}, {"distance_Å": 1.6, "r²SCAN": -0.011, "LDA": -3.365, "PBE0": 1.508, "ωB97M-V": 2.311, "Hartree–Fock": 10.33, "MP2": -6.326, "CCSD(T)": 0.958, "ZBL": 24.02, "Kr–C": 14.49, "Molière": 17.27}, {"distance_Å": 1.8, "r²SCAN": -2.194, "LDA": -5.472, "PBE0": -0.545, "ωB97M-V": 0.269, "Hartree–Fock": 5.807, "MP2": -4.3, "CCSD(T)": -1.442, "ZBL": 12.85, "Kr–C": 6.546, "Molière": 7.406}], "closest_approach": {"about": "The turning point of a head-on collision with that energy in the centre-of-mass frame, by interpolating each method's energies.", "values": [{"energy_eV": 1, "distance_Å": {"r²SCAN": 1.559, "LDA": 1.474, "PBE0": 1.628, "ωB97M-V": 1.685, "MP2": 1.441, "CCSD(T)": 1.598, "ZBL": 2.745, "Kr–C": 2.285, "Molière": 2.284}, "formulas'_errors_in_%_of_r²SCAN's_distance": {"ZBL": 76.0, "Kr–C": 46.6, "Molière": 46.5}, "of_the_methods_but_Hartree–Fock": {"spread_in_%_of_r²SCAN's_distance": 15.7, "against_ZBL": "all stop the atoms closer together"}}, {"energy_eV": 3, "distance_Å": {"r²SCAN": 1.505, "LDA": 1.439, "PBE0": 1.543, "ωB97M-V": 1.571, "MP2": 1.419, "CCSD(T)": 1.532, "ZBL": 2.317, "Kr–C": 2.0, "Molière": 2.017}, "formulas'_errors_in_%_of_r²SCAN's_distance": {"ZBL": 54.0, "Kr–C": 32.9, "Molière": 34.0}, "of_the_methods_but_Hartree–Fock": {"spread_in_%_of_r²SCAN's_distance": 10.1, "against_ZBL": "all stop the atoms closer together"}}, {"energy_eV": 10, "distance_Å": {"r²SCAN": 1.389, "LDA": 1.352, "PBE0": 1.406, "ωB97M-V": 1.417, "Hartree–Fock": 1.61, "MP2": 1.341, "CCSD(T)": 1.4, "ZBL": 1.884, "Kr–C": 1.693, "Molière": 1.729}, "formulas'_errors_in_%_of_r²SCAN's_distance": {"ZBL": 35.6, "Kr–C": 21.8, "Molière": 24.4}, "of_the_methods_but_Hartree–Fock": {"spread_in_%_of_r²SCAN's_distance": 5.5, "against_ZBL": "all stop the atoms closer together"}}, {"energy_eV": 30, "distance_Å": {"r²SCAN": 1.236, "LDA": 1.218, "PBE0": 1.242, "ωB97M-V": 1.246, "Hartree–Fock": 1.304, "MP2": 1.213, "CCSD(T)": 1.24, "ZBL": 1.532, "Kr–C": 1.421, "Molière": 1.472}, "formulas'_errors_in_%_of_r²SCAN's_distance": {"ZBL": 24.0, "Kr–C": 15.0, "Molière": 19.1}, "of_the_methods_but_Hartree–Fock": {"spread_in_%_of_r²SCAN's_distance": 2.7, "against_ZBL": "all stop the atoms closer together"}}, {"energy_eV": 100, "distance_Å": {"r²SCAN": 1.029, "LDA": 1.022, "PBE0": 1.031, "ωB97M-V": 1.032, "Hartree–Fock": 1.046, "MP2": 1.023, "CCSD(T)": 1.03, "ZBL": 1.196, "Kr–C": 1.134, "Molière": 1.198}, "formulas'_errors_in_%_of_r²SCAN's_distance": {"ZBL": 16.2, "Kr–C": 10.3, "Molière": 16.4}, "of_the_methods_but_Hartree–Fock": {"spread_in_%_of_r²SCAN's_distance": 0.9, "against_ZBL": "all stop the atoms closer together"}}, {"energy_eV": 300, "distance_Å": {"r²SCAN": 0.833, "LDA": 0.83, "PBE0": 0.833, "ωB97M-V": 0.834, "Hartree–Fock": 0.837, "MP2": 0.833, "CCSD(T)": 0.834, "ZBL": 0.929, "Kr–C": 0.891, "Molière": 0.958}, "formulas'_errors_in_%_of_r²SCAN's_distance": {"ZBL": 11.5, "Kr–C": 6.9, "Molière": 15.0}, "of_the_methods_but_Hartree–Fock": {"spread_in_%_of_r²SCAN's_distance": 0.5, "against_ZBL": "all stop the atoms closer together"}}, {"energy_eV": 1000, "distance_Å": {"r²SCAN": 0.632, "LDA": 0.631, "PBE0": 0.632, "ωB97M-V": 0.632, "Hartree–Fock": 0.633, "ZBL": 0.676, "Kr–C": 0.652, "Molière": 0.71}, "formulas'_errors_in_%_of_r²SCAN's_distance": {"ZBL": 7.0, "Kr–C": 3.2, "Molière": 12.4}, "of_the_methods_but_Hartree–Fock": {"spread_in_%_of_r²SCAN's_distance": 0.2, "against_ZBL": "all stop the atoms closer together"}}, {"energy_eV": 3000, "distance_Å": {"r²SCAN": 0.4584, "LDA": 0.4579, "PBE0": 0.4583, "ωB97M-V": 0.4584, "Hartree–Fock": 0.4584, "ZBL": 0.4825, "Kr–C": 0.4677, "Molière": 0.504}, "formulas'_errors_in_%_of_r²SCAN's_distance": {"ZBL": 5.3, "Kr–C": 2.0, "Molière": 10.0}, "of_the_methods_but_Hartree–Fock": {"spread_in_%_of_r²SCAN's_distance": 0.1, "against_ZBL": "all stop the atoms closer together"}}]}, "momentum_transfer_cross_section": {"about": "The classical scattering integral of 1 − cos θ over the impact area, at that energy in the centre-of-mass frame, by our own quadrature. A calculated curve counts only where it's positive, so the pair's attraction is left out. The nuclear stopping is the energy that the moving atom loses to one at rest, integrated over the impact area, and so is that area times half its loss in a head-on collision. It's for the elements' mean masses, and leaves out electronic stopping.", "values": [{"energy_eV": 100, "area_Å²": {"r²SCAN": 3.77, "LDA": 3.72, "PBE0": 3.78, "ωB97M-V": 3.78, "MP2": 3.72, "CCSD(T)": 3.77, "ZBL": 5.21, "Kr–C": 4.64, "Molière": 5.1}, "formulas'_errors_in_%_of_r²SCAN's_area": {"ZBL": 38.2, "Kr–C": 23.1, "Molière": 35.3}, "nuclear_stopping": {"Fe on Hf": {"energy_in_the_laboratory_eV": 131, "eV_Å²": {"r²SCAN": 180.0, "ZBL": 248.0}}, "Hf on Fe": {"energy_in_the_laboratory_eV": 420, "eV_Å²": {"r²SCAN": 574.0, "ZBL": 793.0}}}}, {"energy_eV": 300, "area_Å²": {"r²SCAN": 2.53, "LDA": 2.52, "PBE0": 2.53, "ωB97M-V": 2.53, "MP2": 2.53, "CCSD(T)": 2.53, "ZBL": 3.21, "Kr–C": 2.94, "Molière": 3.36}, "formulas'_errors_in_%_of_r²SCAN's_area": {"ZBL": 26.9, "Kr–C": 16.3, "Molière": 32.6}, "nuclear_stopping": {"Fe on Hf": {"energy_in_the_laboratory_eV": 394, "eV_Å²": {"r²SCAN": 362.0, "ZBL": 459.0}}, "Hf on Fe": {"energy_in_the_laboratory_eV": 1259, "eV_Å²": {"r²SCAN": 1160.0, "ZBL": 1470.0}}}}, {"energy_eV": 1000, "area_Å²": {"r²SCAN": 1.5, "LDA": 1.5, "PBE0": 1.5, "ωB97M-V": 1.5, "ZBL": 1.76, "Kr–C": 1.64, "Molière": 1.93}, "formulas'_errors_in_%_of_r²SCAN's_area": {"ZBL": 17.1, "Kr–C": 8.7, "Molière": 28.3}, "nuclear_stopping": {"Fe on Hf": {"energy_in_the_laboratory_eV": 1313, "eV_Å²": {"r²SCAN": 717.0, "ZBL": 839.0}}, "Hf on Fe": {"energy_in_the_laboratory_eV": 4196, "eV_Å²": {"r²SCAN": 2290.0, "ZBL": 2680.0}}}}, {"energy_eV": 3000, "area_Å²": {"r²SCAN": 0.837, "LDA": 0.835, "PBE0": 0.837, "ωB97M-V": 0.837, "ZBL": 0.935, "Kr–C": 0.875, "Molière": 1.03}, "formulas'_errors_in_%_of_r²SCAN's_area": {"ZBL": 11.7, "Kr–C": 4.6, "Molière": 23.5}, "nuclear_stopping": {"Fe on Hf": {"energy_in_the_laboratory_eV": 3939, "eV_Å²": {"r²SCAN": 1200.0, "ZBL": 1340.0}}, "Hf on Fe": {"energy_in_the_laboratory_eV": 12589, "eV_Å²": {"r²SCAN": 3820.0, "ZBL": 4270.0}}}}]}, "electronic_states": {"about": "In r²SCAN. The screening is the energy as a share of the bare nuclei's repulsion. The spin is the excess of electrons with one spin over those with the other, or 2S. Where S² is well over S(S + 1), the determinant mixes several spin states, and its spin needn't be the true ground state's. Other methods' spins are given where their lowest configuration's differs. A dipole is positive if the second atom's end is. The next configuration's energy is over the lowest's, and is given only where one that was run lies within 1 eV. It has to differ in its numbers of σ, π, δ or φ electrons, or of doubly filled orbitals.", "values": [{"distance_Å": 0.3, "screening": 0.114, "electrons": "36 σ, 42 π, 16 δ, 4 φ", "spin": 0, "S²": 1.4, "highest_filled_level_eV": -6.15, "dipole_D": -0.81, "spin_in_other_methods": {"LDA": 2, "PBE0": 2, "ωB97M-V": 2, "MP2": 2, "CCSD(T)": 2}, "next_configuration_eV": 0.64, "starts_tried": 19}, {"distance_Å": 0.35, "screening": 0.0883, "electrons": "35 σ, 42 π, 17 δ, 4 φ", "spin": 4, "S²": 6.01, "highest_filled_level_eV": -5.56, "dipole_D": 0.8, "next_configuration_eV": 0.78, "starts_tried": 20}, {"distance_Å": 0.4, "screening": 0.0681, "electrons": "35 σ, 42 π, 17 δ, 4 φ", "spin": 4, "S²": 6.01, "highest_filled_level_eV": -5.03, "dipole_D": -0.15, "next_configuration_eV": 0.56, "starts_tried": 25}, {"distance_Å": 0.45, "screening": 0.0531, "electrons": "36 σ, 42 π, 16 δ, 4 φ", "spin": 2, "S²": 2.01, "highest_filled_level_eV": -4.4, "dipole_D": -1.45, "next_configuration_eV": 0.05, "starts_tried": 24}, {"distance_Å": 0.5, "screening": 0.042, "electrons": "36 σ, 42 π, 16 δ, 4 φ", "spin": 2, "S²": 2.02, "highest_filled_level_eV": -3.91, "dipole_D": -0.78, "next_configuration_eV": 0.16, "starts_tried": 20}, {"distance_Å": 0.6, "screening": 0.027, "electrons": "36 σ, 42 π, 16 δ, 4 φ", "spin": 2, "S²": 2.02, "highest_filled_level_eV": -3.36, "dipole_D": 0.34, "next_configuration_eV": 0.09, "starts_tried": 17}, {"distance_Å": 0.7, "screening": 0.0172, "electrons": "37 σ, 41 π, 16 δ, 4 φ", "spin": 2, "S²": 2.0, "highest_filled_level_eV": -2.79, "dipole_D": 4.41, "next_configuration_eV": 0.4, "starts_tried": 17}, {"distance_Å": 0.8, "screening": 0.0108, "electrons": "38 σ, 40 π, 16 δ, 4 φ", "spin": 0, "S²": 0.32, "highest_filled_level_eV": -3.41, "dipole_D": 0.61, "next_configuration_eV": 0.42, "starts_tried": 13}, {"distance_Å": 0.9, "screening": 0.00683, "electrons": "38 σ, 40 π, 16 δ, 4 φ", "spin": 0, "S²": 0.13, "highest_filled_level_eV": -3.54, "dipole_D": 0.75, "next_configuration_eV": 0.67, "starts_tried": 12}, {"distance_Å": 1.0, "screening": 0.00435, "electrons": "38 σ, 40 π, 16 δ, 4 φ", "spin": 0, "S²": 0.16, "highest_filled_level_eV": -3.61, "dipole_D": 0.74, "next_configuration_eV": 0.77, "starts_tried": 10}, {"distance_Å": 1.1, "screening": 0.00274, "electrons": "38 σ, 40 π, 16 δ, 4 φ", "spin": 0, "S²": 0.22, "highest_filled_level_eV": -3.65, "dipole_D": 0.65, "next_configuration_eV": 0.76, "starts_tried": 12}, {"distance_Å": 1.2, "screening": 0.00167, "electrons": "38 σ, 40 π, 16 δ, 4 φ", "spin": 0, "S²": 0.26, "highest_filled_level_eV": -3.73, "dipole_D": 0.52, "next_configuration_eV": 0.74, "starts_tried": 47}, {"distance_Å": 1.3, "screening": 0.000946, "electrons": "38 σ, 40 π, 16 δ, 4 φ", "spin": 0, "S²": 0.27, "highest_filled_level_eV": -3.83, "dipole_D": 0.41, "next_configuration_eV": 0.77, "starts_tried": 48}, {"distance_Å": 1.4, "screening": 0.000475, "electrons": "38 σ, 40 π, 16 δ, 4 φ", "spin": 0, "S²": 0.19, "highest_filled_level_eV": -3.95, "dipole_D": 0.3, "next_configuration_eV": 0.87, "starts_tried": 51}, {"distance_Å": 1.5, "screening": 0.000178, "electrons": "38 σ, 40 π, 16 δ, 4 φ", "spin": 0, "S²": 0.09, "highest_filled_level_eV": -4.08, "dipole_D": 0.18, "starts_tried": 47}, {"distance_Å": 1.6, "screening": -6.28e-07, "electrons": "38 σ, 40 π, 16 δ, 4 φ", "spin": 0, "S²": 0.0, "highest_filled_level_eV": -4.23, "dipole_D": 0.1, "starts_tried": 45}, {"distance_Å": 1.8, "screening": -0.000147, "electrons": "38 σ, 40 π, 16 δ, 4 φ", "spin": 0, "S²": 0.0, "highest_filled_level_eV": -3.51, "dipole_D": 0.32, "spin_in_other_methods": {"Hartree–Fock": 2}, "next_configuration_eV": 0.47, "starts_tried": 45}]}, "convergence_with_the_basis": [{"distance_Å": 0.45, "r²SCAN_eV": {"double_zeta": 3221.8, "triple_zeta": 3180.4, "quadruple_zeta": 3176.6}, "triple_over_quadruple_in_%": 0.1}, {"distance_Å": 0.8, "r²SCAN_eV": {"double_zeta": 370.7, "triple_zeta": 363.5, "quadruple_zeta": 362.6}, "triple_over_quadruple_in_%": 0.2}, {"distance_Å": 1.2, "r²SCAN_eV": {"double_zeta": 38.3, "triple_zeta": 37.43, "quadruple_zeta": 37.17}, "triple_over_quadruple_in_%": 0.7}, {"distance_Å": 1.5, "r²SCAN_eV": {"double_zeta": 3.293, "triple_zeta": 3.199, "quadruple_zeta": 3.119}, "triple_over_quadruple_in_%": 2.6}], "against_VASP": {"about": "How close VASP's PAW files can come. These are other runs than those above: r²SCAN without spin and with Fermi smearing of 0.3 eV, for the pair and its atoms, so that both codes treat spin and occupations alike. The values are free energies. VASP had its PBE-made files, a cubic box of 11 Å and the stated cutoff. Its error is against PySCF with all electrons, and includes those of its frozen cores, its overlapping spheres, its cutoff and its box, and that of PySCF's basis. The box's reached 3.5% in tests with Cs, at 3 eV. VASP's error is given as a percentage only where the all-electron repulsion is over 3 eV. A null is a run that didn't converge or finish, as VASP's may not where its spheres overlap far.", "values": [{"distance_Å": 1.0, "all_electrons_eV": 114.1, "VASP_eV": {"Fe and Hf at 400 eV": 20.34, "Fe_pv and Hf_pv at 400 eV": 142.6, "Fe_sv_GW and Hf_sv_GW at 900 eV": 131.8}, "error_in_%": {"Fe and Hf at 400 eV": -82.2, "Fe_pv and Hf_pv at 400 eV": 25.0, "Fe_sv_GW and Hf_sv_GW at 900 eV": 15.5}}, {"distance_Å": 1.1, "all_electrons_eV": 64.01, "VASP_eV": {"Fe and Hf at 400 eV": 5.855, "Fe_pv and Hf_pv at 400 eV": 83.49, "Fe_sv_GW and Hf_sv_GW at 900 eV": 74.14}, "error_in_%": {"Fe and Hf at 400 eV": -90.9, "Fe_pv and Hf_pv at 400 eV": 30.4, "Fe_sv_GW and Hf_sv_GW at 900 eV": 15.8}}, {"distance_Å": 1.2, "all_electrons_eV": 34.26, "VASP_eV": {"Fe and Hf at 400 eV": -2.415, "Fe_pv and Hf_pv at 400 eV": 45.79, "Fe_sv_GW and Hf_sv_GW at 900 eV": 39.17}, "error_in_%": {"Fe and Hf at 400 eV": -107.0, "Fe_pv and Hf_pv at 400 eV": 33.7, "Fe_sv_GW and Hf_sv_GW at 900 eV": 14.4}}, {"distance_Å": 1.3, "all_electrons_eV": 16.46, "VASP_eV": {"Fe and Hf at 400 eV": -6.66, "Fe_pv and Hf_pv at 400 eV": 22.51, "Fe_sv_GW and Hf_sv_GW at 900 eV": 18.64}, "error_in_%": {"Fe and Hf at 400 eV": -140.5, "Fe_pv and Hf_pv at 400 eV": 36.7, "Fe_sv_GW and Hf_sv_GW at 900 eV": 13.2}}, {"distance_Å": 1.4, "all_electrons_eV": 5.997, "VASP_eV": {"Fe and Hf at 400 eV": -8.416, "Fe_pv and Hf_pv at 400 eV": 8.819, "Fe_sv_GW and Hf_sv_GW at 900 eV": 6.942}, "error_in_%": {"Fe and Hf at 400 eV": -240.3, "Fe_pv and Hf_pv at 400 eV": 47.1, "Fe_sv_GW and Hf_sv_GW at 900 eV": 15.7}}, {"distance_Å": 1.5, "all_electrons_eV": 0.057, "VASP_eV": {"Fe and Hf at 400 eV": -8.764, "Fe_pv and Hf_pv at 400 eV": 1.214, "Fe_sv_GW and Hf_sv_GW at 900 eV": 0.462}}, {"distance_Å": 1.6, "all_electrons_eV": -3.155, "VASP_eV": {"Fe and Hf at 400 eV": -8.429, "Fe_pv and Hf_pv at 400 eV": -2.749, "Fe_sv_GW and Hf_sv_GW at 900 eV": -3.014}}, {"distance_Å": 1.8, "all_electrons_eV": -5.457, "VASP_eV": {"Fe and Hf at 400 eV": -7.194, "Fe_pv and Hf_pv at 400 eV": -5.424, "Fe_sv_GW and Hf_sv_GW at 900 eV": -5.513}}, {"distance_Å": 2.0, "all_electrons_eV": -5.48, "VASP_eV": {"Fe and Hf at 400 eV": -5.986, "Fe_pv and Hf_pv at 400 eV": -5.468, "Fe_sv_GW and Hf_sv_GW at 900 eV": -5.533}}, {"distance_Å": 2.2, "all_electrons_eV": null, "VASP_eV": {"Fe and Hf at 400 eV": -4.91, "Fe_pv and Hf_pv at 400 eV": -4.774, "Fe_sv_GW and Hf_sv_GW at 900 eV": -4.811}}]}, "notes_on_the_results": {"doubts": ["At 1.1, 1.2, 1.3, 1.5, 1.8 Å a coupled-cluster amplitude is over 0.25, so one determinant describes the pair poorly, and MP2 and CCSD(T) are less sure there.", "At 1.2, 1.3, 1.4, 1.5, 1.6, 1.8 Å MP2 is over 1.5 eV and over 10% from CCSD(T), so its second order isn't enough there."]}, "run_times": ["a free atom's levels in PySCF, in r²SCAN and then Hartree–Fock, to choose its frozen core, 2 runs (1 atoms): 9 to 20 s each on 16 vCPUs (AMD EPYC).", "all-electron runs of a free atom in PySCF: a search of its configurations in r²SCAN, and then LDA, PBE0, ωB97M-V, Hartree–Fock, MP2 and CCSD(T), 2 runs (1 atoms): 88 to 657 s each on 16 vCPUs (AMD EPYC).", "all-electron runs of the pair at each distance in PySCF: a search of its configurations in r²SCAN, and then LDA, PBE0, ωB97M-V, Hartree–Fock, MP2 and CCSD(T) (2 atoms): 14,557 s on 32 vCPUs (Intel Xeon).", "a search of the pair's configurations, in all-electron Hartree–Fock in PySCF (2 atoms): 8,754 s on 16 vCPUs (AMD EPYC).", "all-electron runs of a free atom in PySCF, from each high-spin filling of its s and d orbitals: r²SCAN, LDA, PBE0, ωB97M-V, Hartree–Fock, MP2 and CCSD(T), 2 runs (1 atoms): 106 to 282 s each on 16 vCPUs (AMD EPYC).", "all-electron r²SCAN single points without spin in PySCF, of the pair and its atoms (2 atoms): 389 s on 16 vCPUs (AMD EPYC)."]}